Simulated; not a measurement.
{"formula": "KMnO4", "space_group": "Pnma", "property": "effective masses", "method": {"name": "r²SCAN without spin–orbit coupling or phonons, as the bare bands' conductivity masses, averaged over each edge's carriers at 300 K", "program": "The DFT code and BoltzTraP2 26.3.1"}, "notes": ["A carrier's mass is the harmonic mean over directions.", "The distance to the next band is the least at one k-point, among the states within 0.1 eV of the edge.", "Coordinates of k are in the reciprocal axes of the conventional cell.", "The remaining notes are on the crystal's structure and ground state.", "The gap in r²SCAN is typically 20 to 30% too narrow, by our tests."], "caution": "Some of these results are doubtful; see the notes after them.", "structure": {"cell": {"a": 9.037, "b": 5.649, "c": 7.361}, "sites": [["K", "4c", 0.1816, 0.25, 0.1572], ["Mn", "4c", 0.0628, 0.25, 0.6923], ["O", "4c", 0.1877, 0.25, 0.5397], ["O", "4c", 0.403, 0.25, 0.8981], ["O", "8d", 0.0811, 0.0194, 0.8163]], "relaxed_in": "r²SCAN", "starting_structure": "a calculated one from the Materials Project"}, "values": {"electron_mass_mₑ": 7.6, "electron_masses_by_direction_mₑ": {"along a": 5.3, "along b": 9.2, "along c": 9.9}, "electron_density_of_states_mass_mₑ": 11, "effective_density_of_conduction_states_at_300_K_per_cm3": 9.5e+20, "conduction_bottom_at": "Γ", "distance_to_the_next_conduction_band_eV": 0.0, "hole_mass_mₑ": 5.7, "hole_masses_by_direction_mₑ": {"along b": 2.8, "along c": 7.6, "along a": 29}, "hole_density_of_states_mass_mₑ": 10, "effective_density_of_valence_states_at_300_K_per_cm3": 8.4e+20, "valence_top_at": "near k = (0, 0, 0.33)", "distance_to_the_next_valence_band_eV": 0.0}, "ground_state": {"method": "r²SCAN", "program": "dft", "energy_above_hull_meV_per_atom": 25, "magnetic_order": "none"}, "notes_on_the_results": {"notes": ["The remaining notes are on the crystal's structure and ground state.", "The crystal's relaxation moved far from the starting structure."], "on_the_method": {"known_error": "We have no test on bands as narrow as its electrons' and holes', whose masses depend strongly on the functional, and whose real carriers often hop as small polarons."}}, "run_times": {"this_property": ["r²SCAN single point with band energies, 5 runs (24 atoms, 24 k-points): from 9 s (bands at 36 k-points) to 32 s (bands at 320 k-points) on 16 vCPUs (AMD EPYC), summing to 1.9 min.", "r²SCAN single point with band energies (24 atoms, 24 k-points, bands at 1 k-point): 13 s on 4 vCPUs (AMD EPYC).", "BoltzTraP2, band interpolation and Boltzmann transport (24 atoms, 20 bands, 465 irreducible k-points): 9 s on 4 vCPUs (AMD EPYC).", "Together these used 32 vCPU-minutes."]}}